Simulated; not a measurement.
{"formula": "Sb2Te2O7", "space_group": "C2/m", "property": "phonon spectrum", "method": {"name": "harmonic phonons by finite displacements in r²SCAN+rVV10", "program": "Our DFT code for the forces and phonopy 4.13 for the dynamical matrices, with our own scripts for the force constants, their interpolation and the sums", "known_error": "In our tests of r²SCAN, 11 of 136 crystals with a measured structure had an imaginary mode, and in 7 crystals whose lowest mode was at 20i to 73i cm⁻¹, VASP's lay within 9 cm⁻¹ of it. Those tests had phonopy's usual interpolation, and not this one, which hasn't been tested against measurement. It's least sure for the softest sound waves, which it can make too stiff or too soft, above all in layers, chains or molecules."}, "notes": ["The force constants are from frozen waves at 6 distinct wavevectors, on a superlattice that is at least 11 Å across.", "The LO–TO splitting is from Born charges and ε∞ found by perturbation theory in our DFT code with r²SCAN.", "The optical frequencies at Γ are without the shift of the longitudinal modes.", "The zone's boundary is listed only where a wave doubles the cell.", "A negative frequency is an imaginary one.", "Wavevectors q are in the reciprocal axes of the conventional cell.", "The values leave out spin–orbit coupling.", "The remaining notes are on the crystal's structure and ground state.", "The gap in r²SCAN+rVV10 is typically 20 to 30% too narrow, by our tests."], "caution": "Some of these results are doubtful; see the notes after them.", "values": {"has_imaginary_modes": true, "most_imaginary_frequency_cm-1": -63, "most_imaginary_at": "q = (1, 0, 1/2)", "highest_frequency_cm-1": 784, "optical_frequencies_at_gamma_cm-1": [-20, -19, 60, 84, 98, 116, 125, 132, 135, 164, 182, 186, 191, 227, 274, 297, 302, 317, 352, 367, 414, 432, 467, 554, 560, 614, 626, 634, 715, 744], "highest_longitudinal_frequency_at_gamma_cm-1": 784, "frequencies_at_zone_boundary_cm-1": {"q = (1, 0, 1/2)": [-63, -31, 34, 52, 68, 77, 82, 84, 125, 129, 131, 135, 168, 202, 202, 224, 228, 265, 315, 325, 334, 372, 390, 446, 450, 471, 530, 557, 621, 624, 697, 704, 753], "q = (1, 0, 0)": [-40, -35, 28, 66, 67, 73, 105, 116, 122, 134, 142, 159, 166, 185, 187, 233, 245, 283, 289, 306, 308, 377, 383, 439, 462, 467, 531, 560, 602, 606, 712, 719, 757], "q = (0, 0, 1/2)": [-26, 17, 48, 55, 59, 79, 87, 93, 127, 128, 139, 143, 165, 167, 185, 205, 253, 284, 315, 316, 327, 338, 374, 410, 469, 478, 551, 561, 612, 650, 694, 695, 760], "q = (1/2, 1/2, 0)": [-15, 42, 47, 59, 69, 77, 78, 94, 129, 133, 145, 147, 161, 182, 192, 216, 256, 262, 299, 331, 344, 348, 386, 415, 436, 468, 551, 566, 621, 666, 682, 693, 772], "q = (1/2, 1/2, 1/2)": [11, 33, 55, 58, 63, 80, 82, 102, 125, 128, 150, 161, 170, 175, 200, 212, 227, 271, 297, 307, 322, 353, 381, 417, 442, 472, 548, 556, 622, 626, 671, 715, 767]}, "dispersion_cm-1": {"(ζ, 0, 0)": {"ζ = 0": [-20, -10, 0, 0, 0, 72, 84, 98, 116, 125, 132, 164, 166, 186, 191, 227, 256, 274, 297, 317, 352, 362, 414, 429, 446, 467, 554, 560, 626, 634, 670, 715, 784], "ζ = 1/2*": [-13, 44, 53, 60, 67, 68, 80, 88, 120, 132, 142, 152, 163, 189, 192, 212, 253, 276, 313, 328, 342, 350, 386, 435, 451, 467, 538, 557, 615, 667, 682, 690, 776], "ζ = 1": [-40, -35, 28, 66, 67, 73, 105, 116, 122, 134, 142, 159, 166, 185, 187, 233, 245, 283, 289, 306, 308, 377, 383, 439, 462, 467, 531, 560, 602, 606, 712, 719, 757]}, "(0, ζ, 0)": {"ζ = 0": [-20, -19, 0, 0, 0, 60, 84, 98, 116, 127, 132, 135, 168, 182, 186, 191, 227, 274, 297, 302, 317, 367, 383, 414, 432, 467, 560, 576, 614, 634, 715, 723, 744], "ζ = 1/2*": [-35, -12, 38, 43, 57, 84, 97, 107, 125, 130, 143, 154, 161, 179, 193, 221, 235, 274, 289, 297, 306, 374, 389, 425, 434, 467, 555, 568, 611, 625, 710, 722, 750], "ζ = 1": [-40, -35, 28, 66, 67, 73, 105, 116, 122, 134, 142, 159, 166, 185, 187, 233, 245, 283, 289, 306, 308, 377, 383, 439, 462, 467, 531, 560, 602, 606, 712, 719, 757]}, "(0, 0, ζ)": {"ζ = 0": [-20, -19, 0, 0, 0, 74, 84, 98, 116, 125, 132, 156, 164, 186, 191, 227, 274, 274, 297, 302, 317, 352, 369, 414, 467, 479, 554, 560, 626, 634, 690, 715, 749], "ζ = 1/4*": [-3, 20, 34, 46, 50, 78, 81, 99, 116, 123, 132, 149, 160, 183, 186, 217, 262, 280, 309, 310, 317, 347, 371, 412, 467, 479, 553, 560, 618, 643, 691, 705, 756], "ζ = 1/2": [-26, 17, 48, 55, 59, 79, 87, 93, 127, 128, 139, 143, 165, 167, 185, 205, 253, 284, 315, 316, 327, 338, 374, 410, 469, 478, 551, 561, 612, 650, 694, 695, 760]}}, "density_of_states": {"bin_width_cm-1": 40, "percent_of_modes": [5, 11, 8, 11, 8, 4, 4, 7, 4, 5, 4, 6, 0, 5, 1, 5, 2, 5, 1, 2], "percent_imaginary": 1.6}, "mean_frequency_cm-1": null, "zero_point_energy_meV_per_atom": null, "vibrational_entropy_J_per_K_mol_atoms": null, "isochoric_heat_capacity_J_per_K_mol_atoms": null}, "structure": {"cell": {"a": 8.134, "b": 7.549, "c": 5.798, "beta": 100.29}, "sites": [["Sb", "4g", 0, 0.2847, 0], ["Te", "4i", 0.2443, 0, 0.5604], ["O", "2c", 0, 0, 0.5], ["O", "4i", 0.4768, 0, 0.2106], ["O", "8j", 0.2476, 0.1914, 0.7713]], "relaxed_in": "r²SCAN+rVV10", "starting_structure": "a calculated one from the Alexandria database"}, "ground_state": {"method": "r²SCAN+rVV10", "program": "our DFT code", "energy_above_hull_meV_per_atom": 124, "magnetic_order": "none"}, "notes_on_the_results": {"notes": ["For the interpolation, each force constant, apart from the dipoles' part, which is summed by Ewald's method, is shared among its pair's periodic images, with weights that fall as the seventh power of their distance, and the shares are then adjusted to meet Born and Huang's conditions of rotational invariance and zero stress. That leaves the modes at the superlattice's own wavevectors as they were calculated.", "There are imaginary modes at 5 of the 6 wavevectors that were calculated. The lowest calculated mode is 63i cm⁻¹ at q = (1, 0, 1/2). It has 68% of its kinetic energy on O and 32% on Sb. O moves furthest. So the crystal would distort at 0 K, unless zero-point motion prevents it. Heat can make such a structure stable, which harmonic phonons can't show.", "The sums over the modes don't count as values, since they need every mode to be real. With every imaginary mode, which is 1.6% of all, taken as a real one of the same size, the sums over the zone give a mean frequency of 298 cm⁻¹, a zero-point energy of 55.4 meV per atom, and at 298 K an entropy of 27.9 and a heat capacity of 20.2 J/(K·mol of atoms). The lowest gap in the spectrum runs from 481 to 530 cm⁻¹.", "The dispersion's lines are in the reciprocal axes of the conventional cell, and run from Γ up to the wave that doubles the primitive cell. A point with * is interpolated, which is least sure for the lowest branches, and can make a real mode imaginary, or an imaginary one real. At ζ = 0 the longitudinal modes have their shift for that direction."]}, "run_times": {"this_property": ["Our DFT code, r²SCAN+rVV10 single point, 23 runs (11 atoms, 96 k-points): 20 to 33 s each on 4 vCPUs (Intel Xeon), summing to 11 min.", "Our DFT code, r²SCAN+rVV10 single point, 67 runs (22 atoms, 48 k-points): 7 to 32 s each on 16 vCPUs, summing to 17 min.", "Our DFT code, r²SCAN DFPT permittivity and Born charges with their ground state (11 atoms, 96 k-points, further k-points of its own for the field's response): 25 s on 16 vCPUs (Intel Xeon).", "phonopy, phonon spectrum and thermal properties from given force constants (11 atoms): 3 s on 4 vCPUs (AMD EPYC).", "phonopy, phonon spectrum and thermal properties from given force constants (11 atoms): 16 s on 1 vCPU (Intel Xeon).", "phonopy, phonon density of states from given force constants (11 atoms): 5 s on 1 vCPU (Intel Xeon).", "phonopy, phonon dispersion from given force constants (11 atoms): 1 s on 1 vCPU (Intel Xeon).", "Together these used 5.3 vCPU-hours."]}}